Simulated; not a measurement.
{"formula": "LiAgZnF6", "space_group": "P4_2nm", "property": "magnetic ground state among collinear orders", "method": {"name": "r²SCAN", "program": "dft", "known_error": "On insulators without a U in our tests, it told rightly whether a magnet has a net moment or is an antiferromagnet in 124 of 135, missed measured ordered moments by 0.4 μB on average, and gave an order to 9 of 22 that really have none. Its competing phases and elements may have used any of our builds. Put on one zero, their energies agreed within 0.13 meV per atom in nine of ten, but about one magnetic run in fifty ended in another state."}, "notes": ["The moments are spins alone, and a site's is that within a sphere whose radius is about 0.4 of its atom's shortest bond.", "A label such as F1 counts that element's sites, in the structure's order."], "caution": "Some of these results are doubtful; see the notes after them.", "structure": {"cell": {"a": 4.735, "c": 9.423}, "sites": [["Li", "2a", 0, 0, 0], ["Ag", "2a", 0, 0, 0.3331], ["Zn", "2a", 0, 0, 0.6681], ["F", "4c", 0.1904, 0.1904, 0.8327], ["F", "4c", 0.1975, 0.1975, 0.5048], ["F", "4c", 0.1997, 0.1997, 0.1635]], "relaxed_in": "r²SCAN", "starting_structure": "a calculated one from the Alexandria database"}, "values": {"magnetic_order": "antiferromagnetic", "kind_of_order_is_decided_in_this_method": true, "net_moment_μB_per_formula_unit": 0.0, "site_moments_μB": {"Ag": [0.94, -0.94], "F1": [0.14, -0.14], "F2": [0.16, -0.16], "F3": [0.16, -0.16]}, "list_of_orders": [{"order": "the ground state's order (spins opposed in half of the Ag–Ag pairs at 4.73 Å and half at 5.78 Å)", "energy_meV_per_magnetic_atom": -13.7}, {"order": "parallel spins", "energy_meV_per_magnetic_atom": 0}, {"order": "spins opposed in all of the Ag–Ag pairs at 4.73 Å and half at 5.78 Å", "energy_meV_per_magnetic_atom": 1.3}, {"order": "spins opposed in none of the Ag–Ag pairs at 4.73 Å and half at 5.78 Å", "energy_meV_per_magnetic_atom": 2.7}]}, "ground_state": {"method": "r²SCAN", "program": "dft", "energy_above_hull_meV_per_atom": 29}, "notes_on_the_results": {"notes": ["By their coarse meshes of k-points, the list's energies can be several meV off.", "Spins are opposed in half of the Ag–Ag pairs at 4.73 Å and in half at 5.78 Å. The spins form (100) layers 2.4 Å apart, two up and two down.", "This is the lowest state found from eight collinear starts. The list's distances and energies, per Ag, are from rougher runs with fewer k-points, on the structure relaxed from parallel spins. With the full k-points, and relaxed only where that promised a gain, this state lies 13.7 meV per Ag below parallel spins. Relaxing this order promised next to no gain, so its structure is the one to which the parallel start relaxed. The list leaves out further states, from +5.5 up.", "Without a U, the gap in r²SCAN of a compound with moments on an open d shell can be several times too narrow."]}}